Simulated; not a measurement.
{"formula": "In12GaBi3", "space_group": "P4/mmm", "property": "electric field gradients and quadrupole couplings", "method": {"name": "r²SCAN", "program": "dft", "known_error": "In our tests on 74 crystals, 83 quadrupole couplings of various elements lay typically 10% from the measured ones, and within 25% four times in five, though small ones can be far off."}, "notes": ["Spin–orbit coupling is left out, which can move the gradients at and beside In and Bi. In our tests it moved some heavy elements' by next to nothing, and Bi's in Bi₂Se₃ by over half."], "caution": "Some of these results are doubtful; see the notes after them.", "structure": {"cell": {"a": 4.973, "c": 17.691}, "sites": [["In", "1a", 0, 0, 0], ["In", "1b", 0, 0, 0.5], ["In", "2g", 0, 0, 0.2473], ["In", "4i", 0, 0.5, 0.1134], ["In", "4i", 0, 0.5, 0.3714], ["Ga", "1c", 0.5, 0.5, 0], ["Bi", "1d", 0.5, 0.5, 0.5], ["Bi", "2h", 0.5, 0.5, 0.2361]], "relaxed_in": "r²SCAN", "starting_structure": "a calculated one from the Alexandria database"}, "values": {"sites": null}, "ground_state": {"method": "r²SCAN", "program": "dft", "energy_above_hull_meV_per_atom": 81, "magnetic_order": "none"}, "notes_on_the_results": {"notes": ["The gradients are for atoms at rest. Vzz is the tensor's principal value of largest size, in 10²¹ V/m², and η its asymmetry. C_Q is the size of eQVzz/h, for ²⁰⁹Bi, which has spin 9/2 and Q = −422 mb (arXiv:2503.19488). A site's number counts its element's sites in the structure's order. None is given as a value, since a gradient at Bi didn't settle.", "The gradient at Bi1 didn't settle, since its Vzz of about −1.12 changes by 1.39 on a coarser mesh of k-points.", "The gradient at Bi2 didn't settle, since its Vzz of about −4.52 changes by 1.82 on a coarser mesh of k-points.", "Vzz at other sites: In1 −1.57, In2 −2.83, In3 −3.47, In4 −2.21, In5 −1.82, Ga −0.87. Vzz at In1 and Ga is unsure, since it changes much with the k-points.", "At another element's site that isn't called unsure, a coarser mesh of k-points may change the gradient by up to a quarter, or by 0.04 × 10²¹ V/m² where it is small."]}, "run_times": {"this_property": ["r²SCAN single point with electric field gradients (16 atoms, 486 k-points, 800 eV cutoff): 91 s on 16 vCPUs (Intel Xeon).", "r²SCAN single point with electric field gradients (16 atoms, 196 k-points, 800 eV cutoff): 86 s on 4 vCPUs (AMD EPYC).", "Together these used 30 vCPU-minutes."]}}